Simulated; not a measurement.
{"formula": "K3Ag2PbCl9", "space_group": "P-3m1", "property": "electric field gradients and quadrupole couplings", "method": {"name": "r²SCAN+rVV10", "program": "dft", "known_error": "In our tests on 74 crystals, 83 quadrupole couplings of various elements lay typically 10% from the measured ones, and within 25% four times in five, though small ones can be far off."}, "notes": ["The gradients are for atoms at rest. Vzz is the tensor's principal value of largest size. A coupling is the size of eQVzz/h, for the isotope's tabulated quadrupole moment Q (Stone, IAEA, INDC(NDS)-0833, 2021). A site's number counts its element's sites in the structure's order.", "Spin–orbit coupling is left out, which can move the gradients at and beside Pb. In our tests it moved some heavy elements' by next to nothing, and Bi's in Bi₂Se₃ by over half.", "We haven't compared a gradient at Pb with measurement, so the known error doesn't cover it."], "caution": "The crystal's structure or ground state is in some doubt; see the notes after the results.", "structure": {"cell": {"a": 7.287, "c": 9.132}, "sites": [["K", "1a", 0, 0, 0], ["K", "2d", "1/3", "2/3", 0.2814], ["Ag", "2d", "1/3", "2/3", 0.8409], ["Pb", "1b", 0, 0, 0.5], ["Cl", "3e", 0.5, 0, 0], ["Cl", "6i", 0.1692, 0.8308, 0.6746]], "relaxed_in": "r²SCAN+rVV10", "starting_structure": "a calculated one from the Alexandria database"}, "values": {"sites": {"K1": {"Vzz_1e21_V_per_m2": 0.25, "asymmetry": 0.0, "isotope": "39K", "quadrupole_coupling_size_MHz": 0.358, "highest_NQR_line_MHz": 0.179}, "K2": {"Vzz_1e21_V_per_m2": -0.14, "asymmetry": 0.0, "isotope": "39K", "quadrupole_coupling_size_MHz": 0.205, "highest_NQR_line_MHz": 0.102}, "Ag": {"Vzz_1e21_V_per_m2": -0.25, "asymmetry": 0.0}, "Pb": {"Vzz_1e21_V_per_m2": -2.72, "asymmetry": 0.0}, "Cl1": {"Vzz_1e21_V_per_m2": 14.7, "asymmetry": 0.03, "Vzz_axis": "towards a neighbouring Ag", "isotope": "35Cl", "quadrupole_coupling_size_MHz": 29.0, "highest_NQR_line_MHz": 14.5}, "Cl2": {"Vzz_1e21_V_per_m2": 16.5, "asymmetry": 0.05, "Vzz_axis": "along its bonds to Ag and Pb", "isotope": "35Cl", "quadrupole_coupling_size_MHz": 32.6, "highest_NQR_line_MHz": 16.3}}}, "ground_state": {"method": "r²SCAN+rVV10", "program": "dft", "energy_above_hull_meV_per_atom": 58, "magnetic_order": "none"}, "notes_on_the_results": {"notes": ["By Löwdin's projections, Cl1's p orbital along the axis of Vzz holds 1.72 electrons, and the two across it 1.96 each on average; Cl2's p orbital along the axis of Vzz holds 1.64 electrons, and the two across it 1.95 each on average. These counts move charge from anions to cations, so they compare only between sites with like neighbours, and to about 0.03 electron. In our tests such counts followed large changes of a gradient, but not always those of about 10%.", "At K1, K2, Ag and Pb, a coarser mesh of k-points may change the gradient by up to a quarter, or by 0.04 × 10²¹ V/m² where it is small.", "The remaining notes are on the crystal's structure and ground state.", "The ground state's Fermi level lies about 1.0 eV below a gap of about 2.5 eV, with 2 holes between them for every 15 atoms.", "In our runs, under 1% of the halogen-rich crystals that began from a measured structure were metals without moments. So the real crystal may distort, split its valences or take moments, and have a gap, though HSE06 seldom opened one in such a metal's own structure."]}, "run_times": {"this_property": ["r²SCAN+rVV10 single point with electric field gradients, 2 runs (15 atoms): 14 s (525 k-points) and 21 s (288 k-points) on 16 vCPUs (Intel Xeon).", "r²SCAN+rVV10 single point (15 atoms, 288 k-points): 26 s on 16 vCPUs (Intel Xeon).", "Together these used 16 vCPU-minutes."]}}